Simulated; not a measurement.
{"formula": "Mg2Mo3O8", "space_group": "P6_3mc", "property": "point defect", "of": {"defect": "interstitial H"}, "method": {"name": "DD-RSH-CAM supercell at one k-point, with the atoms held where r²SCAN left them after a search in PBEsol, and corrected for its size", "program": "VASP 6.6.1, with our DFT code for the band gap and the permittivities, and pydefect 0.10.1 for the correction", "known_error": "This sort of defect wasn't checked systematically, but donors' levels deeper than 0.1 eV were 0.4 eV from measured ones on average, and anion vacancies' 0.2 eV."}, "notes": ["Charges from +1 to −1 were calculated, in a supercell of 78 atoms whose images lie 9.9 Å apart. There, at one mean-value k-point, away from Γ, VASP relaxed twelve defect structures with PBEsol, and then, with r²SCAN, the best at each charge that the defect held. A relaxation stops, often at its first step in the second functional, once it is predicted to gain under 4 meV more in the first or 8 meV in the second, and that gain is counted. One that runs out of steps may have up to 50 meV left. The size correction (after Kumagai and Oba) uses a static permittivity of 6.8 to 13.8 by axis.", "VASP then ran DD-RSH-CAM on four of the defect's structures and on the perfect cell, with the atoms held. Those are the states that were stable in r²SCAN or might become so, and the hybrid hasn't tested any other charge. The valence-band top is the perfect cell's highest level, moved by r²SCAN's step from its k-point to the true top, and the gap of 3.6 eV is DD-RSH-CAM's by our DFT code. DD-RSH-CAM's share of exact exchange falls from 100% at short range to 18% at long range, which is the inverse of the crystal's electronic permittivity, and is half way between at 0.3 Å. Where a band edge is made of d levels whose shell isn't full, DD-RSH-CAM's gap can be far too wide: by 1 to 3 eV in the monoxides from MnO to NiO (Liu et al., 2020, J. Phys.: Condens. Matter 32, 015502). In our tests it is 0.7 eV too wide in TiO₂, whose shell is empty, and in LiCoO₂, whose cobalt has no moment, it is 6.5 eV where HSE06 gives 4.2.", "Only its likeliest places were calculated, so a lower one may have been missed. Only the nearest neighbours are listed, so longer bonds may be left out.", "The remaining notes are on the crystal's structure and ground state.", "The gap in r²SCAN is typically 20 to 30% too narrow, by our tests."], "caution": "Some of these results are doubtful; see the notes after them.", "structure": {"cell": {"a": 5.754, "c": 9.923}, "sites": [["Mg", "2b", "1/3", "2/3", 0], ["Mg", "2b", "1/3", "2/3", 0.4355], ["Mo", "6c", 0.1455, 0.8545, 0.6968], ["O", "2a", 0, 0, 0.0543], ["O", "2b", "1/3", "2/3", 0.8024], ["O", "6c", 0.1674, 0.8326, 0.3138], ["O", "6c", 0.4875, 0.5125, 0.5806]], "relaxed_in": "r²SCAN", "starting_structure": "a measured one from the Crystallography Open Database"}, "values": {"host_band_gap_eV": 3.64, "stable_charges": [1, 0, -1], "transition_levels": [{"charges": "+1/0", "above_valence_band_eV": 1.95, "below_conduction_band_eV": 1.69}, {"charges": "0/-1", "above_valence_band_eV": 3.34, "below_conduction_band_eV": 0.3}]}, "ground_state": {"method": "r²SCAN", "program": "our DFT code", "energy_above_hull_meV_per_atom": 0, "magnetic_order": "none"}, "notes_on_the_results": {"notes": ["As the Fermi level rises through the gap, the defect's charge goes from +1 to 0, then −1. (+1/0) lies 1.95 eV above the valence-band top and 1.69 eV below the conduction-band bottom. (0/−1) lies 3.34 eV above the valence-band top and 0.30 eV below the conduction-band bottom.", "Counting from the valence-band top, the study from r²SCAN's energies, in HSE06's gap of 3.0 eV, has (+1/0) at 1.73 eV; (0/−1) at 2.64 eV. That puts (+1/0) 1.25 eV and (0/−1) 0.34 eV below HSE06's conduction-band bottom.", "At a charge of +1, it has 1 O at 1.07 Å. At a charge of 0, with one unpaired electron and 88% of the atoms' spin on three Mo, it has 1 O at 1.03 Å. At a charge of −1, it has 1 O at 1.03 Å.", "At a charge of −1, DD-RSH-CAM leaves a force of 0.9 eV/Å, net of any in the perfect cell, on an atom, so that state might gain up to some tenths of an eV by relaxing.", "In r²SCAN the lowest state at a charge of −1 came from the proton's own structure, and lies 1.03 eV below the best from the other starting structures. From +1 to that state the H stays bonded to O, and the highest filled orbital then has its largest share, 27%, on one Mo.", "In the study in r²SCAN, the last electron at a charge of −1 is bound hardly more deeply, if at all, than one that traps itself in the perfect crystal, which gains 0.42 eV with its self-interaction avoided. So it may belong or pass to the host, and that charge may not be stable."]}, "run_times": {"this_property": ["Our DFT code, r²SCAN DFPT permittivity and Born charges with their ground state (26 atoms, 75 k-points, further k-points of its own for the field's response): 23 s on 16 vCPUs (AMD EPYC).", "Our DFT code, RPA@r²SCAN dielectric matrix at one q-point with its ground state (26 atoms, 4 k-points, 1,187 empty bands, 150 eV screening cutoff): 29 s on 16 vCPUs (AMD EPYC).", "Our DFT code, DD-RSH-CAM single point (26 atoms, 48 k-points): 53 s on 16 vCPUs (AMD EPYC).", "Our DFT code, DD-RSH-CAM's screened stand-in single point with band energies (26 atoms, 48 k-points, bands at 1 k-point): 74 s on 16 vCPUs (AMD EPYC).", "Our DFT code, r²SCAN single point (26 atoms, 48 k-points): 14 s on 4 vCPUs (Intel Xeon).", "Our DFT code, HSE06 single point with band energies (26 atoms, 48 k-points, bands at 1 k-point): 59 s on 16 vCPUs (AMD EPYC).", "Our DFT code, r²SCAN single point with band energies (26 atoms, 75 k-points, bands at 4 k-points): 21 s on 4 vCPUs (Intel Xeon).", "Our DFT code, r²SCAN DFPT Γ-point phonons, permittivity and Born charges with their ground state (26 atoms, 75 k-points, further k-points of its own for the field's response): 3.0 min on 16 vCPUs (Intel Xeon).", "pydefect, finite-size charge corrections, 16 runs: 2 to 3 s each on 4 vCPUs (AMD EPYC), summing to 46 s.", "Its runs, timed or not, include those on the perfect crystal, and the semilocal search for the defect's structures."]}}